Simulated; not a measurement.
{"formula": "Er2O2S", "space_group": "P-3m1", "property": "Bader charges", "method": {"name": "r²SCAN, with Bader's analysis of the density", "program": "our DFT code", "known_error": "In our tests on ten compounds of lanthanides with 4f in the core, our DFT code's charge on the lanthanide was 0.03 to 0.08 e higher than VASP's, and no other element's differed by more."}, "notes": ["A Bader charge is not an oxidation state: in a salt it's usually smaller, and in an alloy it also counts how the atoms share the space.", "Our own script averages the atoms' charges, and gives any maximum of the density on a bond between two like atoms of a non-metal or metalloid to those atoms.", "The remaining notes are on the crystal's structure and ground state.", "Er is calculated as trivalent, with its 4f electrons held in the core, so their moment and levels are left out. Its PAW file is pslibrary's, regenerated with an added f projector that was set by agreement with VASP.", "The gap in r²SCAN is usually too narrow, but the 4f levels that are left out, above all Pr's and Tb's, can really lie inside a wide gap, and make the real one narrower still."], "structure": {"cell": {"a": 3.739, "c": 6.522}, "sites": [["Er", "2d", "1/3", "2/3", 0.2836], ["O", "2d", "1/3", "2/3", 0.6289], ["S", "1a", 0, 0, 0]], "relaxed_in": "r²SCAN", "starting_structure": "a calculated one from the Materials Project"}, "values": {"mean_charges_e": {"Er": 2.12, "O": -1.42, "S": -1.4}, "mean_basin_volumes_Å3": {"Er": 13.2, "O": 13.5, "S": 25.6}}, "ground_state": {"method": "r²SCAN", "program": "our DFT code", "energy_above_hull_meV_per_atom": 0, "magnetic_order_without_4f_moments": "none"}, "run_times": {"this_property": ["Our DFT code, r²SCAN single point with Bader charges (5 atoms, 576 k-points): 5 s on 4 vCPUs (AMD EPYC)."]}}